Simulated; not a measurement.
{"material": "amorphous Sn₄₀Zn₂₉Al₁₈Ga₁₃ oxide", "nominal_atomic_percent": {"Al": 7.05, "Ga": 5.09, "O": 60.86, "Sn": 15.66, "Zn": 11.35}, "how_its_cells_were_made": "The learned potential PET-MAD-S 1.6 cooled 6 melts of about 99 atoms (starting temperature 3200 to 4200 K) at 70 to 91 K/ps, with its pressure corrected to DFT's, to 45% of their starting temperature, and then to 300 K in a few ps. VASP, in r²SCAN+rVV10 without spin, then relaxed each glass's atoms and volume at 0 K. Springs kept the hot anions from pairing. So fast a quench leaves more disorder than a real glass has, and the composition may really crystallise or unmix.", "cell": "Number 6 of 6. One cell's values scatter about the glass's.", "atoms_in_the_cell": {"Al": 7, "Ga": 5, "O": 59, "Sn": 15, "Zn": 11}, "structure": {"method": "A learned potential's quench, last relaxed in r²SCAN+rVV10 by our DFT code.", "cubic_cell_side_angstrom": 10.503, "positions_angstrom": {"Al": [[0.01, 0.17, 3.89], [9.86, 1.37, 0.98], [9.55, 8.25, 5.12], [9.7, 8.73, 1.75], [5.43, 4.02, 3.36], [3.6, 6.92, 8.79], [4.42, 4.53, 6.61]], "Ga": [[4.63, 2.43, 8.45], [4.3, 6.8, 4.91], [4.95, 9.73, 1.44], [6.71, 8.09, 3.47], [1.9, 9.37, 8.26]], "O": [[10.13, 0.01, 2.09], [9.37, 10.06, 5.11], [8.54, 3.94, 4.99], [0.74, 4.57, 4.55], [7.11, 1.63, 5.96], [1.76, 10.47, 4.35], [3.76, 8.51, 1.92], [10.18, 8.43, 3.47], [2.71, 2.65, 4.15], [7.0, 4.17, 2.48], [4.2, 4.6, 2.27], [3.0, 6.52, 10.41], [5.72, 3.85, 7.82], [2.15, 7.57, 7.87], [0.36, 1.37, 10.03], [8.2, 5.37, 10.29], [0.5, 7.57, 1.36], [1.8, 1.87, 1.74], [9.44, 5.7, 2.69], [9.01, 3.1, 7.6], [8.92, 8.12, 6.77], [0.22, 9.86, 7.9], [3.08, 2.57, 9.48], [5.32, 2.24, 3.09], [4.5, 0.54, 5.35], [8.19, 1.35, 0.44], [3.32, 5.29, 8.02], [5.39, 6.31, 6.41], [5.38, 0.71, 8.29], [6.26, 9.53, 0.18], [10.42, 2.01, 4.2], [3.65, 2.84, 6.83], [9.86, 2.95, 1.84], [0.54, 4.76, 7.26], [4.67, 8.23, 8.37], [8.98, 8.86, 0.08], [5.43, 6.73, 3.44], [4.13, 0.78, 1.05], [2.64, 6.96, 3.44], [7.69, 1.19, 3.14], [10.25, 6.92, 8.89], [0.48, 7.12, 5.3], [7.85, 7.27, 4.73], [7.42, 7.78, 8.74], [2.36, 9.67, 9.98], [1.42, 5.01, 1.93], [0.36, 4.55, 9.89], [5.65, 4.08, 5.14], [0.9, 1.95, 6.76], [7.88, 7.99, 2.06], [8.32, 0.13, 8.36], [5.69, 6.38, 0.53], [2.9, 0.03, 7.26], [7.96, 5.44, 7.18], [5.83, 9.7, 3.2], [3.23, 5.38, 5.48], [3.72, 8.44, 5.45], [6.5, 9.2, 6.19], [6.02, 2.59, 10.22]], "Sn": [[6.16, 0.89, 4.33], [7.07, 7.26, 6.79], [1.71, 6.18, 6.49], [4.66, 9.6, 6.9], [9.33, 8.69, 8.64], [7.2, 3.59, 6.5], [1.17, 3.33, 2.98], [2.34, 1.03, 0.01], [0.69, 6.53, 3.16], [3.89, 6.48, 1.75], [10.34, 3.37, 5.87], [6.87, 0.7, 9.64], [2.63, 1.41, 5.74], [9.39, 5.11, 8.6], [7.23, 7.62, 0.19]], "Zn": [[8.65, 2.78, 3.4], [2.01, 4.08, 8.97], [6.76, 2.15, 1.61], [2.81, 8.97, 3.74], [1.05, 6.57, 10.37], [10.17, 1.28, 8.22], [8.09, 10.5, 6.43], [6.48, 4.52, 0.36], [7.94, 5.5, 3.75], [9.74, 4.76, 1.05], [3.53, 1.76, 2.63]]}}, "density": {"method": "The volume that VASP's r²SCAN+rVV10 gave after the learned potential's quench.", "known_error": "It was 4% from the measured density (root mean square) in 45 oxide glasses and dense films.", "g_per_cm3": 5.71}, "thermal_conductivity": {"method": "Calculated by the harmonic theory of Allen and Feldman, in r²SCAN+rVV10 without spin, by our plane-wave PAW DFT code. That relaxed the cell's atoms again at its volume, to 0.003 eV/Å, and found its force constants by perturbation theory, at 500 eV and Γ. They were interpolated to 4×4×4 wavevectors, with the long-ranged forces of the Born charges. A mode's diffusivity sums its couplings to the others by the heat flux, and we gave that sum's delta function a Gaussian's standard deviation of 1.2 meV, which is four spacings of the lower half of the modes. The modes have Bose–Einstein statistics, and the structure is frozen at every temperature. Anharmonicity, the long free paths of sound waves, any electrons' heat and a film's interfaces are left out.", "known_error": "It usually reads low, and it failed its check on films. For about 55 bulk oxide glasses at room temperature, it gave a median 0.8 of the measured value, and 0.65 to 1.1 for eight in ten. About a quarter of those were measured as diffusivities, which we multiplied by our own heat capacities. For 19 oxide and nitride films the median was 0.8 too, but that range was 0.5 to 1.6, and it predicted the changes between one laboratory's films no better than assuming none. In–Zn and In–Ga–Zn oxides read 0.45 to 0.75, and no oxide of Hf or Zr could be checked. Other temperatures are nearly unchecked, and the cold values can be much lower still, as Si₃N₄'s was at 100 K.", "cautions": ["Some of these results are doubtful; see the notes after them."], "at_300_k_w_per_m_k": 0.857, "along_x_y_and_z_at_300_k_w_per_m_k": [0.866, 0.831, 0.875], "by_temperature_w_per_m_k": {"100 K": 0.459, "150 K": 0.619, "200 K": 0.728, "250 K": 0.804, "300 K": 0.857, "400 K": 0.924, "500 K": 0.96, "600 K": 0.982}, "notes_on_the_results": {"cautions": ["In this cell, some interpolated modes away from Γ are imaginary, and are left out."]}}, "dielectric_response": {"method": "Perturbation theory in r²SCAN+rVV10 by our DFT code, on a shifted 2×2×2 mesh, with the ions' part from the harmonic modes at Γ. One soft mode can dominate that part in a cell.", "known_error": "These weren't themselves checked against measurements. In 356 oxide cells both constants were a median 2% above those of a method in VASP, whose static constant erred by about 25% against measured oxides. That one was 1.6 to 1.8 times too high for five of nine films with much La or Zr, and only 0.4 to 0.6 of the four highest measured constants, those of Nb₂O₅, SrTa₂O₆, LaLuO₃ and a bismuth borate.", "electronic_dielectric_constant": 3.9, "static_dielectric_constant": 18.7, "mean_born_charges_e": {"Al": 2.95, "Ga": 2.91, "O": -2.02, "Sn": 4.01, "Zn": 2.17}}, "run_times": ["r²SCAN+rVV10 relaxation, perturbation theory with a field and Allen–Feldman sums in our DFT code (97 atoms): 562 s on 16 vCPUs (AMD EPYC)."]}